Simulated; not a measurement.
{"formula": "K3ScOs2O9", "space_group": "P-3m1", "property": "Mössbauer parameters", "of": {"nucleus": "189Os"}, "method": {"name": "r²SCAN", "program": "dft", "known_error": "These runs use the DFT code's usual PAW data, as the ground state did."}, "notes": ["The parameters are for atoms at rest. Velocities are for the γ ray of 36.2 keV. The coupling is eQVzz, for the ground level's tabulated quadrupole moment Q of +860 mb (Stone, IAEA, INDC(NDS)-0833, 2021).", "The hyperfine field rests on the calculated magnetic order, leaves out its orbital and dipolar parts, which can be as large, and isn't given as a value. It has hardly been tested at this nucleus, and may be several times off.", "The isomer shift is against a source of ¹⁸⁹Ir, from the density at the nucleus by a straight line that is fitted to the measured shifts of 5 sites. So few sites, none of them in an alloy, make the known error itself unsure, and three of them are complex ions, which we calculated in salts of our own choice. We haven't compared this nucleus's calculated couplings with measured ones.", "Spin–orbit coupling is left out, which can move the gradients at and beside Os. In our tests it moved some heavy elements' by next to nothing, and Bi's in Bi₂Se₃ by over half.", "The gradients are those of the magnetic state, whose order, uneven filling of the orbitals or slight distortion can give a site a gradient or an asymmetry that the structure's symmetry forbids.", "The gradient at Os depends on how its open d shell is filled, which spin–orbit coupling, left out here, can change. In our tests on four salts of Fe with nearly degenerate d orbitals, the splittings were mostly 1.6 to 3 times too large.", "The remaining notes are on the crystal's structure and ground state.", "Without a U, r²SCAN can turn an insulating oxide or halide with moments into a metal.", "r²SCAN can give a metal moments that are too large, or that the real one lacks, and can choose the wrong order."], "caution": "Some of these results are doubtful; see the notes after them.", "values": {"sites": {"Os": {"isomer_shift_mm_per_s": -0.76, "quadrupole_coupling_mm_per_s": -0.87, "contact_hyperfine_field_T": null}}}, "structure": {"cell": {"a": 5.567, "c": 6.851}, "sites": [["K", "1a", 0, 0, 0], ["K", "2d", "1/3", "2/3", 0.3387], ["Sc", "1b", 0, 0, 0.5], ["Os", "2d", "1/3", "2/3", 0.8387], ["O", "3e", 0.5, 0, 0], ["O", "6i", 0.1746, 0.8254, 0.6812]], "relaxed_in": "r²SCAN", "starting_structure": "a calculated one from the Alexandria database"}, "ground_state": {"method": "r²SCAN", "program": "dft", "energy_above_hull_meV_per_atom": 0, "magnetic_order": "antiferromagnetic", "kind_of_order_is_decided_in_this_method": false}, "notes_on_the_results": {"notes": ["At Os, a coarser mesh of k-points changes the quadrupole coupling by 0.30 mm/s.", "So its gradient, in 10²¹ V/m², isn't given as a value: Vzz = −1.23 along c and η = 0.", "At Os the calculation gives a contact hyperfine field of size 20.5 T.", "By Löwdin's projections in the DFT code, Os's d orbitals hold 5.70 electrons, and dxy + dx²−y² − (dxz + dyz)/2 − dz² is −0.02, with z along the axis of Vzz. These counts move charge from anions to cations, so they compare only between sites with like neighbours, and to about 0.03 electron. A positive imbalance makes Vzz more positive, but uneven p orbitals, which aren't counted, often outweigh it.", "The remaining notes are on the crystal's structure and ground state.", "The magnetic order is undecided, since the lowest states are too close to rank with confidence.", "The moments vanish in a run with spin–orbit coupling, so the magnetic order that is given may exist only without it."]}, "run_times": {"this_property": ["r²SCAN single point with electric field gradients (30 atoms, 243 k-points, spin-polarised): 2.2 min on 4 vCPUs (Intel Xeon).", "r²SCAN single point with electric field gradients on a coarser k-mesh as a check, 2 runs (30 atoms, 144 k-points, spin-polarised): 64 s to 1.9 min each on 4 vCPUs (Intel Xeon).", "r²SCAN search for the lowest filling of the orbitals with electric field gradients on a coarser k-mesh as a check (30 atoms, 144 k-points, spin-polarised): 6.9 min on 4 vCPUs (Intel Xeon).", "r²SCAN single point (30 atoms, 243 k-points, spin-polarised): 44 s on 16 vCPUs (Intel Xeon).", "Together these used 60 vCPU-minutes."]}}